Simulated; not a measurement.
{"formula": "Tl6Ge2O7", "space_group": "P-3", "property": "band gap under pressure", "method": {"name": "r²SCAN, from cells of slightly less and more volume with the shape and atoms relaxed, at 0 K", "program": "dft", "known_error": "In our tests of r²SCAN on nine mostly stiff crystals without moments, the gap's dE/d ln V was on average 1.0 eV from the measured one and its dE/dP 7 meV per GPa, though a soft crystal's error per GPa can be many times that."}, "notes": ["The slopes leave out spin–orbit coupling, which can change them.", "The remaining notes are on the crystal's structure and ground state.", "The gap in r²SCAN is typically 20 to 30% too narrow, by our tests.", "With spin–orbit coupling a gap in r²SCAN is usually too narrow, so it needn't be nearer the real one than the gap without."], "caution": "Some of these results are doubtful; see the notes after them.", "values": {"gap_slope_with_pressure_meV_per_GPa": -256, "gap_slope_with_log_volume_eV": 4.39, "least_direct_gap_slope_with_log_volume_eV": 5.21, "hydrostatic_bulk_modulus_GPa": 17.2}, "structure": {"cell": {"a": 9.958, "c": 8.15}, "sites": [["Tl", "6g", 0.0426, 0.3542, 0.1204], ["Tl", "6g", 0.0397, 0.3602, 0.6323], ["Ge", "2d", "1/3", "2/3", 0.4043], ["Ge", "2d", "1/3", "2/3", 0.8424], ["O", "2d", "1/3", "2/3", 0.6232], ["O", "6g", 0.1393, 0.5438, 0.8943], ["O", "6g", 0.1396, 0.5424, 0.3513]], "relaxed_in": "r²SCAN", "starting_structure": "a calculated one from the Materials Cloud three-dimensional crystals database, as copied in the data set Massive Atomic Diversity"}, "ground_state": {"method": "r²SCAN", "program": "dft", "energy_above_hull_meV_per_atom": 0, "band_gap_eV": 1.84, "band_gap_with_spin_orbit_eV": 1.74, "magnetic_order": "none"}, "notes_on_the_results": {"notes": ["With 2% less and more volume (steps of 0.02 in ln V), and the shape and atoms relaxed, the pressure changes by +0.36 and −0.33 GPa, which is a bulk modulus of 17.2 GPa. Each 1% of volume changes a by 0.42% and c by 0.15%.", "The r²SCAN gap changes by −90 meV when squeezed and by +85 meV when stretched, so dE/d ln V is 4.39 eV and dE/dP is −255.6 meV per GPa.", "The least direct gap changes by −105 meV when squeezed and by +103 meV when stretched, so its dE/d ln V is 5.21 eV and its dE/dP is −303.0 meV per GPa.", "Its elastic constants didn't settle whether the structure is mechanically stable, and these results are for it with its symmetry kept.", "The remaining notes are on the crystal's structure and ground state.", "The ground state's band edges weren't searched for again with spin–orbit coupling, so its gap with that may be too wide."]}, "run_times": {"this_property": ["r²SCAN relaxation in a fixed cell, 7 runs (30 atoms, 80 k-points): from 15 s (1 step) to 42 s (5 steps) on 16 vCPUs (AMD EPYC), summing to 3.0 min.", "r²SCAN single point with band energies, 3 runs (30 atoms, 18 k-points, bands at 28 k-points): 15 to 18 s each on 16 vCPUs (AMD EPYC), summing to 49 s.", "Together these used 62 vCPU-minutes."]}}